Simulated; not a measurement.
{"property": "core-level binding energies and their shifts (XPS)", "surface": "bare Cu(111)", "species": "aniline (aniline), adsorbed whole. Its N is bonded to 1 Cu of the surface.", "structure_from": "r²SCAN+rVV10 in our DFT code relaxed it, after a search with a learned potential. It's the lowest structure found in which the adsorbate stays whole, and its reactions, which may lead lower, weren't searched for. In that functional it lies at -1.17 eV from the clean slab and the free adsorbate.", "series": ["Core levels after adsorption of ammonia and the primary amines, RNH2, on bare Cu(111), changing the group R", "Core levels after adsorption of substituted benzenes on bare Cu(111), changing the substituent", "Core levels after adsorption of aniline on the close-packed faces of bare metals, changing the metal", "Core levels after adsorption of aniline on bare Cu, changing the face", "Core levels after adsorption of aniline on the metals, nitrides and oxides that meet in selective deposition, changing the surface"], "slab": "The slab was cut from the bulk crystal, with 4 atomic layers. The lowest 2 are held at the bulk's places. Here its cell has 64 Cu, N, 6 C and 7 H in all, on 0.88 nm², which makes 1.14 of the added species per nm².", "definition": "A binding energy is the energy that takes one electron out of that atom's core shell, with the other electrons relaxed and the nuclei held, as in the main line of an X-ray photoelectron spectrum (XPS). It counts from the Fermi level. For a shift from a gas, the clean face's work function is added. A shift is this line less the other, so that a positive one is a higher binding energy. Its initial-state part is the change in the depth of the shell's Kohn–Sham level without a hole, and its final-state part is the rest, which is negative where the hole is better screened. Satellites, multiplets and vibrations are left out.", "method": "Plane-wave PAW DFT in VASP 6.6.1, in r²SCAN, RPBE and PBEsol, all on that one structure, with a cutoff of 450 eV, real-space projectors, Gaussian smearing of 0.15 eV, a shifted 4×4 mesh, and the Coulomb kernel cut off across the vacuum. The PAW files are Cu, N_GW, C and H. Each energy is the difference of two self-consistent total energies, with and without the hole (ΔSCF). The hole is spherical and has no spin, and the rest of the core is frozen. The runs have no spin. The electron goes to the Fermi level. Our own classical correction, for a charge and its mirror image with the calculated dipole, takes out the repulsion of the hole's periodic images. Charges are Bader's, from critic2, and count the hole's own. They're only a rough guide to a shift, since a hole makes its atom's basin swell, and the border between two atoms of one element moves easily. So a species' gain of Bader electrons overstates what the hole draws from the slab, most of all where its atom is bonded to the surface. A bond here is a distance within about 0.4 Å of the sum of two covalent radii.", "scale": "The calculation gives only differences, so each functional is made to match one measured line of each element, which no shift depends on: N 1s at 405.52 eV in NH3 gas (as given by Jana and Herbert, 2023); C 1s at 290.84 eV in CH4 gas (as given by Wang and Chong, 2025); Cu 2p3/2 at 932.7 eV from the Fermi level in copper (as given by the X-Ray Data Booklet).", "known_errors": "Our lab check was on faces of metals, clean and with atoms or small molecules. r²SCAN missed 19 measured shifts of the substrate's own top atoms by 0.07 eV on average, or 20% of their mean size (RPBE by 0.06 eV and PBEsol by 0.06 eV), and by 0.1 at most, and had the right sign in 15 of the 15 of 0.2 eV or more. It missed 34 binding energies by 0.20 eV on average, or 0.05% (RPBE by 0.26 eV and PBEsol by 0.27 eV), and by 0.7 at most. In a change of those from one species or surface to another it missed by 0.29 eV, or 23% of the changes' mean size. That met our own marks. It had no case like this one, with such a species on this sort of substrate, so these values' errors may be larger. On the molecules by which we chose the PAW files, r²SCAN's shifts differed on average from those of all-electron PySCF, whose whole core relaxes, by 0.04 eV for N (1%; 8 molecules; 0.02 eV in the final-state part alone), 0.05 eV for C (1%; 10 molecules; 0.03 eV in the final-state part alone) and 0.09 eV for Cu (16%; 3 molecules; 0.10 eV in the final-state part alone). In tests on Al, Cu or Ru, a line moved by 0.02 eV on average and 0.07 at most with the holes twice as far apart, at the same coverage (6 holes, in PBEsol); by 0.01 eV on average and 0.02 at most with a finer k-mesh (6 holes, in PBEsol); by 0.04 eV on average and 0.14 at most with a cutoff of 600 eV and exact projectors (6 holes, in r²SCAN). At the top of a tall species the holes' distance moved one by 0.11 eV. No thicker slab of a metal was tested. No shift of a surface species from a free molecule was checked against measurements, and such a one also has the error of the face's vacuum level. The lines are for this coverage, and include the field of the species in the other cells. In three PBEsol tests outside metals, a quarter of the coverage moved a line by 0.14 to 0.37 eV, or 14 to 27% of the species' change to the vacuum level. A line also depends on its structure: bonds 0.02 Å shorter moved one molecule's Hf 4f by 0.22 eV.", "substrate": {"about": "Its own lines are of a hole in a supercell of 64 atoms of the bulk crystal, at the slab's calculated lattice. The scales' crystals have lattices of their own, so even a pure metal's line can differ a little from the one that sets its scale.", "binding_energy_eV": {"Cu 2p3/2": {"r²SCAN": 932.8, "RPBE": 932.81, "PBEsol": 932.81}}, "clean_face's_work_function_eV": {"r²SCAN": 4.85, "RPBE": 4.61, "PBEsol": 4.92}, "work_function_with_the_species_in_r²SCAN_eV": 3.57}, "lines": [{"line": "N 1s", "atom": "N1", "which_is": "N in aniline, bonded to 2 H and C, and to Cu of the surface", "atoms_like_it_with_itself": 1, "bond_lengths_ang": {"H": [1.01, 1.01], "C": [1.41], "surface Cu": [2.21]}, "height_over_the_clean_face's_outermost_heavy_atom_ang": 2.3, "binding_energy_eV": {"r²SCAN": 400.25, "RPBE": 400.2, "PBEsol": 400.17}, "shifts": [{"from": "free aniline's N bonded to 2 H and C", "eV": {"r²SCAN": -0.18, "RPBE": -0.39, "PBEsol": -0.21}, "initial-state_part_in_r²SCAN_eV": 2.38, "final-state_part_in_r²SCAN_eV": -2.56}], "in_r²SCAN": {"bader_charge_without_and_with_the_hole_e": [-1.27, -1.32], "species'_gain_of_bader_electrons_with_the_hole": 0.49, "correction_for_the_hole's_images_already_included_eV": -0.02}}, {"line": "C 1s", "atom": "C2", "which_is": "C in aniline, bonded to 2 C and N", "atoms_like_it_with_itself": 1, "bond_lengths_ang": {"C": [1.4, 1.4], "N": [1.41]}, "height_over_the_clean_face's_outermost_heavy_atom_ang": 2.6, "binding_energy_eV": {"r²SCAN": 285.81, "RPBE": 285.69, "PBEsol": 285.76}, "shifts": [{"from": "free aniline's C bonded to N and 2 C", "eV": {"r²SCAN": -0.68, "RPBE": -0.89, "PBEsol": -0.72}, "initial-state_part_in_r²SCAN_eV": 1.99, "final-state_part_in_r²SCAN_eV": -2.67}], "in_r²SCAN": {"bader_charge_without_and_with_the_hole_e": [0.28, -0.88], "species'_gain_of_bader_electrons_with_the_hole": 0.7, "correction_for_the_hole's_images_already_included_eV": -0.01}}, {"line": "C 1s", "atom": "C3", "which_is": "C in aniline, bonded to H and 2 C", "atoms_like_it_with_itself": 5, "bond_lengths_ang": {"H": [1.09], "C": [1.39, 1.4]}, "height_over_the_clean_face's_outermost_heavy_atom_ang": 2.7, "binding_energy_eV": {"r²SCAN": 284.61, "RPBE": 284.54, "PBEsol": 284.58}, "shifts": [{"from": "free aniline's C bonded to H and 2 C (the one at 289.86 eV in r²SCAN, 1.39 and 1.40 Å from its heavy neighbours)", "eV": {"r²SCAN": -0.4, "RPBE": -0.62, "PBEsol": -0.46}, "initial-state_part_in_r²SCAN_eV": 1.96, "final-state_part_in_r²SCAN_eV": -2.36}], "in_r²SCAN": {"bader_charge_without_and_with_the_hole_e": [-0.02, -1.29], "species'_gain_of_bader_electrons_with_the_hole": 0.64, "range_of_the_like_atoms'_initial-state_shifts_from_this_one_eV": [-0.21, 0.06], "correction_for_the_hole's_images_already_included_eV": -0.02}}, {"line": "Cu 2p3/2", "atom": "Cu4", "which_is": "surface Cu bonded to 9 Cu, and to N of the species", "atoms_like_it_with_itself": 1, "bond_lengths_ang": {"Cu": "2.51 to 2.58", "species N": [2.21]}, "height_over_the_clean_face's_outermost_heavy_atom_ang": 0.1, "binding_energy_eV": {"r²SCAN": 932.54, "RPBE": 932.55, "PBEsol": 932.55}, "shifts": [{"from": "the substrate's own line", "eV": {"r²SCAN": -0.26, "RPBE": -0.26, "PBEsol": -0.26}, "initial-state_part_in_r²SCAN_eV": -0.25, "final-state_part_in_r²SCAN_eV": -0.01}], "in_r²SCAN": {"bader_charge_without_and_with_the_hole_e": [0.12, 0.62], "correction_for_the_hole's_images_already_included_eV": 0.0}}], "agreement_of_the_functionals": {"shifts_whose_sign_they_agree_on": 4, "shifts_whose_sign_they_disagree_on": 0, "their_mean_span": "0.16 eV, or 43% of the shifts' mean size"}, "clean_face's_top_atoms'_binding_energies_in_r²SCAN_eV": ["Cu bonded to 9 Cu, 0.0 Å deep: 932.48", "Cu bonded to 12 Cu, 2.0 Å deep: 932.77"], "structure": {"about": "In Å, with z along the outward normal. The atoms with lines are numbered, and the rest of the species and the slab's nearest atoms follow.", "cell_ang": [[10.07, 0.0, 0.0], [-5.035, 8.721, 0.0], [0.0, 0.0, 20.0]], "atoms": ["N1 0.00 0.00 0.00", "C2 1.21 -0.65 0.31", "C3 2.40 0.09 0.39", "Cu4 -0.08 0.06 -2.20", "C 3.61 -0.57 0.56", "C 3.66 -1.96 0.63", "C 2.48 -2.69 0.57", "C 1.25 -2.04 0.41", "H -0.83 -0.50 0.29", "H -0.05 0.97 0.30", "H 2.36 1.18 0.35", "H 4.53 0.02 0.61", "H 4.61 -2.47 0.74", "H 2.50 -3.77 0.63", "H 0.33 -2.62 0.37", "Cu -2.59 0.04 -2.32", "Cu -1.31 2.25 -2.32", "Cu -1.28 0.76 -4.32", "Cu -1.33 -2.15 -2.34", "Cu 1.21 2.26 -2.34", "Cu -0.03 -1.40 -4.31", "Cu 1.21 0.76 -4.31", "Cu 1.22 -2.16 -2.31", "Cu 2.50 0.07 -2.31", "Cu -1.28 6.57 -2.30", "Cu -5.07 0.05 -2.32", "Cu -2.56 4.39 -2.32", "Cu 3.74 2.24 -2.32", "Cu 4.98 4.40 -2.32", "Cu -3.81 -2.14 -2.31", "Cu -0.04 4.40 -2.31", "Cu -2.55 -1.41 -4.35", "Cu -0.04 2.94 -4.35"]}, "run_times": ["the ground state of a slab in VASP, in PBEsol and then RPBE and then r²SCAN (78 atoms): 1,853 s on 16 vCPUs (Intel Xeon).", "a core hole of a slab in VASP, in PBEsol and then RPBE and then r²SCAN, 4 runs (78 atoms): 1,324 to 2,930 s each on 16 vCPUs (AMD EPYC, Intel Xeon)."]}